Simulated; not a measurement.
{"material": "amorphous Sb₅₉Se₄₁", "nominal_atomic_percent": {"Sb": 59.0, "Se": 41.0}, "how_its_cells_were_made": "A learned potential (a NEP) cooled 6 melts of about 100 atoms (starting temperature 1200 K) at 0.7 to 6.3 K/ps, under 0.3 GPa, and another, PET-MAD, annealed them. VASP, in r²SCAN+rVV10 without spin, then relaxed each glass's atoms and volume at 0 K. The melts were cooled under a load, which was chosen to bring six trial glasses near their measured densities. So fast a quench leaves more disorder than a real glass has, and the composition may really crystallise or unmix.", "cell": "Number 4 of 6. One cell's values scatter about the glass's.", "atoms_in_the_cell": {"Sb": 60, "Se": 42}, "structure": {"method": "A learned potential's quench, last relaxed in r²SCAN+rVV10 by our DFT code.", "cubic_cell_side_angstrom": 14.728, "positions_angstrom": {"Sb": [[6.38, 10.84, 3.49], [9.15, 7.73, 10.67], [13.21, 5.78, 0.99], [1.29, 0.56, 5.37], [12.01, 5.53, 6.06], [13.45, 3.27, 14.29], [0.31, 6.74, 13.72], [13.65, 13.01, 7.54], [8.1, 3.68, 5.16], [9.86, 7.94, 13.52], [3.68, 12.11, 10.55], [7.15, 9.15, 7.93], [1.95, 3.64, 8.06], [0.87, 0.74, 12.14], [8.97, 13.51, 13.38], [11.56, 6.07, 10.44], [5.72, 13.68, 9.09], [1.97, 9.91, 14.48], [7.52, 12.0, 10.57], [2.23, 12.01, 4.0], [2.32, 14.37, 14.52], [13.73, 1.43, 1.83], [7.59, 5.16, 0.35], [4.49, 13.11, 13.14], [10.25, 10.69, 1.02], [12.77, 7.78, 12.41], [5.32, 14.57, 4.76], [3.68, 5.54, 4.8], [12.27, 10.37, 4.87], [0.89, 5.2, 2.58], [3.95, 7.46, 8.89], [14.02, 9.68, 10.6], [1.04, 4.02, 12.66], [4.96, 10.88, 7.11], [3.18, 5.12, 0.74], [13.15, 7.15, 8.2], [13.42, 1.62, 10.08], [13.73, 12.32, 11.78], [13.9, 10.82, 2.39], [3.68, 4.2, 10.3], [9.02, 14.47, 2.87], [10.75, 9.97, 9.74], [11.53, 14.48, 14.38], [1.14, 13.45, 10.12], [11.7, 2.02, 12.37], [1.98, 9.76, 11.61], [11.12, 3.23, 8.36], [6.98, 7.2, 3.72], [0.24, 7.72, 4.91], [5.87, 0.53, 0.44], [12.04, 3.41, 3.29], [5.39, 7.72, 13.37], [9.98, 1.78, 1.05], [9.93, 0.63, 7.81], [9.08, 5.21, 7.42], [3.47, 1.47, 11.07], [9.8, 3.64, 10.9], [5.76, 2.89, 8.66], [8.91, 11.48, 8.13], [6.5, 1.08, 10.87]], "Se": [[6.77, 1.31, 2.99], [6.27, 9.67, 10.43], [5.96, 5.2, 12.99], [3.91, 1.97, 14.38], [0.2, 13.7, 3.63], [7.88, 2.1, 14.2], [3.06, 0.9, 8.57], [6.03, 6.1, 5.91], [4.38, 9.78, 4.78], [13.98, 0.82, 6.97], [10.15, 11.19, 13.17], [8.18, 9.33, 4.74], [2.01, 6.33, 7.6], [7.9, 12.89, 0.99], [11.48, 12.78, 1.97], [2.67, 13.18, 6.29], [7.52, 7.89, 0.32], [2.86, 7.33, 11.35], [14.54, 10.02, 6.11], [9.09, 5.75, 3.47], [1.23, 2.58, 2.47], [12.12, 13.44, 9.6], [7.24, 4.98, 9.26], [10.29, 2.08, 4.75], [11.78, 12.78, 5.76], [13.81, 3.87, 5.21], [11.2, 8.72, 7.5], [12.47, 9.31, 0.85], [3.61, 3.26, 5.99], [0.53, 12.09, 14.15], [4.22, 13.34, 2.74], [0.91, 8.75, 2.62], [2.86, 9.66, 8.1], [4.73, 4.3, 2.69], [4.42, 10.89, 14.5], [7.64, 1.38, 6.83], [9.97, 5.34, 13.95], [12.52, 7.28, 4.15], [9.15, 0.65, 10.37], [3.86, 7.62, 0.81], [14.37, 4.14, 10.48], [7.08, 12.68, 5.23]]}}, "density": {"method": "The volume that VASP's r²SCAN+rVV10 gave after the learned potential's quench.", "known_error": "It was about 4% under the measured density in 32 chalcogenide glasses and films.", "g_per_cm3": 5.52}, "thermal_conductivity": {"method": "Calculated by the harmonic theory of Allen and Feldman, in r²SCAN+rVV10 without spin, by our plane-wave PAW DFT code. That relaxed the cell's atoms again at its volume, to 0.003 eV/Å, and found its force constants by perturbation theory, at 300 eV and Γ. They were interpolated to 4×4×4 wavevectors. The long-ranged forces of the Born charges are left out in this cell, where the filled and empty levels at that k-point, which may be a defect's, lie within 0.5 eV, and the levels there are smeared by 0.05 eV. A mode's diffusivity sums its couplings to the others by the heat flux, and we gave that sum's delta function a Gaussian's standard deviation of 0.31 meV, which is four spacings of the lower half of the modes. The modes have Bose–Einstein statistics, and the structure is frozen at every temperature. Anharmonicity, the long free paths of sound waves, any electrons' heat and a film's interfaces are left out.", "known_error": "It usually reads low, and it failed its check on changes. For about 35 chalcogenide glasses and films at room temperature, it gave a median of about 0.75 of the measured value, and 0.6 to 1.15 for eight in ten. Most bulk selenides read about 0.7, as did Ge₂Sb₂Te₅, the best-measured film, while one laboratory's films and two Te-rich glasses mostly read high. It followed the changes among bulk Ge–Ga–Se glasses, but among like tellurides it did worse than assuming none. Other temperatures are unchecked, and many such glasses soften or crystallise below 600 K.", "at_300_k_w_per_m_k": 0.154, "along_x_y_and_z_at_300_k_w_per_m_k": [0.151, 0.159, 0.151], "by_temperature_w_per_m_k": {"100 K": 0.142, "150 K": 0.149, "200 K": 0.152, "250 K": 0.153, "300 K": 0.154, "400 K": 0.155, "500 K": 0.155, "600 K": 0.155}}, "notes_on_the_results": {"remarks": ["4 of the 6 melts showed Bragg peaks at first, and ended amorphous only when cooled again, faster."]}, "run_times": ["r²SCAN+rVV10 relaxation, perturbation theory and Allen–Feldman sums in our DFT code (102 atoms): 3,911 s on 16 vCPUs (AMD EPYC)."]}